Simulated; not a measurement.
{"formula": "MgZr2Ag", "space_group": "P4mm", "property": "surface energy and work function", "of": {"face": "(1 0 0)", "terminations": ["MgZr, with ZrAg at 1.60 Å beneath it as cut", "ZrAg, with MgZr at 1.60 Å beneath it as cut"]}, "method": {"name": "r²SCAN on a slab", "program": "dft", "known_error": "In our r²SCAN tests, work functions were 0.2 eV too low on average and up to 0.7 (37 faces of 16 crystals), and five elements' mean surface energies within 21% of measurement; compounds' are untested."}, "notes": ["The surface stress is rough: in our test on one face of a metal, it went from 0.8 to 1.9 N/m with the mesh and the thickness.", "The cut breaks 15.0 Zr–Zr (3.13 to 3.20 Å), 7.5 Mg–Ag (2.83 Å), 7.5 Mg–Zr (3.30 Å), 7.5 Zr–Ag (3.04 Å), 3.8 Ag–Ag (3.20 Å) and 3.8 Mg–Mg (3.20 Å) bonds per nm², for the two new faces together.", "The slab's two sides differ, so its energy and stress are their means, and any pair of numbers is in the order of the terminations.", "The slab is bare and stoichiometric. A learned potential (PET-OMat) chose its cut and starting positions, from which r²SCAN relaxed it, with its middle held. A reconstruction may have been missed, and no other thickness was tried."], "values": {"mean_surface_energy_J_per_m2": 1.59, "work_function_eV": [3.28, 3.51], "mean_tensile_surface_stress_averaged_over_directions_N_per_m": 2.1, "outer_atoms_move_out_from_slab_middle_A": [{"Mg": 0.03, "Zr": -0.08}, {"Zr": -0.15, "Ag": 0.09}]}, "structure": {"cell": {"a": 3.196, "c": 8.319}, "sites": [["Mg", "1a", 0, 0, 0], ["Zr", "1a", 0, 0, 0.4507], ["Zr", "1b", 0.5, 0.5, 0.7106], ["Ag", "1b", 0.5, 0.5, 0.2055]], "relaxed_in": "r²SCAN", "starting_structure": "a calculated one from the Alexandria database", "slab": {"atoms": 20, "thickness_A": 16.0, "surface_cell": {"a": 3.2, "b": 8.32, "gamma": 90.0}}}, "ground_state": {"method": "r²SCAN", "program": "dft", "energy_above_hull_meV_per_atom": 8, "magnetic_order": "none"}, "notes_on_the_results": {"notes": ["Another cut of this face gives 1.6 J/m²."]}, "run_times": {"this_property": ["The learned potential PET-OMat, first guess at the structure, which DFT may not use (4 atoms): 10 s on 4 vCPUs (Intel Xeon).", "The learned potential PET-OMat, screening and relaxations of candidate slabs, 3 runs (at most 112 atoms): from 41 s (1 face) to 1.8 min (14 faces) on 16 vCPUs, summing to 3.3 min.", "r²SCAN relaxation in a fixed cell (8 atoms, 144 k-points, cell with vacuum, 4 steps): 47 s on 4 vCPUs (Intel Xeon Platinum 8175M).", "r²SCAN relaxation in a fixed cell, 4 runs (cell with vacuum): from 36 s (20 atoms, 60 k-points, 6 steps) to 1.8 min (40 atoms, 36 k-points, 6 steps) on 16 vCPUs (AMD EPYC), summing to 4.3 min.", "r²SCAN single point, 5 runs: from 21 s (8 atoms, 289 k-points, cell with vacuum) to 50 s (8 atoms, 1,428 k-points) on 4 vCPUs, summing to 2.8 min.", "r²SCAN single point, 5 runs: from 23 s (8 atoms, 1,496 k-points) to 1.8 min (40 atoms, 68 k-points, cell with vacuum) on 16 vCPUs, summing to 5.2 min.", "Together these used 3.7 vCPU-hours.", "These runs were for 5 cuts of its faces together."]}}